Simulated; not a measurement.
{"property": "core-level binding energies and their shifts (XPS)", "surface": "fluorinated wurtzite ZnO(0001), with 5.6 bridging F per nm²", "species": "AcOH (acetic acid), after a reaction on the surface. It is split into C2H3O2 (bonded to the surface's Zn) and H (bonded to the surface's F). Within the adsorbate 1 O–H bond opened. Within the slab 5 Zn–F bonds opened and 1 Zn–F bond formed.", "structure_from": "r²SCAN+rVV10 in our DFT code relaxed it, after a search with a learned potential. That search was for the whole adsorbate and met this product on the way, so other products may lie lower, and the barrier to it wasn't calculated. In that functional it lies at -1.81 eV from the clean slab and the free adsorbate.", "series": ["Core levels of the products of the adsorption of AcOH on F-ended (0001) faces of semiconductors, changing the compound"], "slab": "The slab was cut from the bulk crystal, with 4 bilayers, of which the lowest 2 are held. It has one F for every two top Zn, at places that were sought with the learned potential PET-MAD and ranked in r²SCAN+rVV10. Its back has H on half of the O, which fills its bands. Here its cell has 10 H, 50 O, 48 Zn, 6 F and 2 C in all, on 1.08 nm², which makes 0.92 of the added species per nm². The slab is undoped, so the field of the crystal's spontaneous polarisation isn't screened by carriers.", "definition": "A binding energy is the energy that takes one electron out of that atom's core shell, with the other electrons relaxed and the nuclei held, as in the main line of an X-ray photoelectron spectrum (XPS). It counts from the clean face's vacuum level, with the substrate's own lines held where they are on the clean face, as spectra are aligned in practice. A measured spectrum counts from the sample's Fermi level, and so lies several eV lower, so it's the distances between the lines here, the substrate's included, that compare with one. A shift is this line less the other, so that a positive one is a higher binding energy. Its initial-state part is the change in the depth of the shell's Kohn–Sham level without a hole, and its final-state part is the rest, which is negative where the hole is better screened. Satellites, multiplets and vibrations are left out.", "method": "Plane-wave PAW DFT in VASP 6.6.1, in r²SCAN, HSE06 and PBEsol, all on that one structure, with a cutoff of 450 eV, real-space projectors, Gaussian smearing of 0.05 eV, the Γ point, and the Coulomb kernel cut off across the vacuum. The PAW files are H, O, Zn, F and C. Each energy is the difference of two self-consistent total energies, with and without the hole (ΔSCF). The hole is spherical and has no spin, and the rest of the core is frozen. The runs have no spin. The electron leaves the slab. Our own classical correction turns the thin slab, with a hole in every cell, into a thick solid with one hole. It treats the hole as a charge in a layered dielectric (after Komsa and Pasquarello, Phys. Rev. Lett. 110, 095505, 2013), whose permittivity is the slab's own answer to a field in r²SCAN. With a hole the bands' fillings are held, with few or no empty bands, so VASP's warnings of too few bands and of their order are expected. The energy is minimised until a step gains under 3 meV, or for at most 16 steps (twice, if those still gain over 30), in PBEsol from the ground state's orbitals, and then in each other functional from the last one's. That aims at the state which grows out of the ground state, though where the hole pulls an empty level down, electrons can drift into it. Charges are Bader's, from critic2, and count the hole's own. They're only a rough guide to a shift, since a hole makes its atom's basin swell, and the border between two atoms of one element moves easily. So a species' gain of Bader electrons overstates what the hole draws from the slab, most of all where its atom is bonded to the surface. A bond here is a distance within about 0.4 Å of the sum of two covalent radii.", "scale": "The calculation gives only differences, so each functional is made to match one measured line of each element, which no shift depends on: O 1s at 539.9 eV in H2O gas (as given by Ozaki et al., 2016); C 1s at 290.84 eV in CH4 gas (as given by Wang and Chong, 2025); Zn 2p3/2 at 1021.8 eV from the Fermi level in zinc (as given by the X-Ray Data Booklet), with HSE06 made to match r²SCAN on ZnMe2 gas instead; F 1s at 694.31 eV in HF gas (as given by Beach, 1985). ", "known_errors": "Our lab check was on OH, water and small molecules on oxides, half of them on TiO₂. r²SCAN missed 14 measured shifts between two lines of one element in one sample by 0.30 eV on average, or 11% of their mean size (HSE06 by 0.31 eV and PBEsol by 0.29 eV), and by 1.1 at most, and had the right sign in 14 of the 14 of 0.2 eV or more. It missed 4 distances between lines of unlike elements by 0.34 eV on average, or 0.16% (HSE06 by 0.26 eV and PBEsol by 0.53 eV), and by 0.5 at most. That met our own marks. It had no case like this one, with such a species on this sort of substrate, so these values' errors may be larger. The scale of Zn is set in a metallic crystal, and carries over to other materials less well. On such scales r²SCAN's binding energies of gases were off from measurements by -0.1 to +0.1 eV for Sn, -1.2 to -0.3 eV for Ti, -1.1 to -0.3 eV for Cr, +0.3 to +0.4 eV for Fe and +0.2 to +0.9 eV for Co (at most 0.3%), and no other element was tested. A distance between such a line and another element's has that error too, and shifts between like compounds should be surer. On the molecules by which we chose the PAW files, r²SCAN's shifts differed on average from those of all-electron PySCF, whose whole core relaxes, by 0.03 eV for O (2%; 8 molecules; 0.05 eV in the final-state part alone), 0.05 eV for C (1%; 10 molecules; 0.03 eV in the final-state part alone), 0.14 eV for Zn (6%; 3 molecules; 0.29 eV in the final-state part alone) and 0.03 eV for F (3%; 8 molecules; 0.01 eV in the final-state part alone). In tests on a few insulators and semiconductors, a line moved by 0.03 eV on average and 0.16 at most with the holes twice as far apart, at the same coverage (21 holes, in PBEsol); by 0.03 eV on average and 0.10 at most with a thicker slab (9 holes, in PBEsol); by 0.01 eV on average and 0.08 at most with a finer k-mesh (15 holes, in PBEsol); by 0.03 eV on average and 0.13 at most with a cutoff of 600 eV and exact projectors (9 holes, in r²SCAN). Between our thin slabs of one compound, the distance of the substrate's own lines from each other varies by up to about 0.4 eV (0.7 in SrTiO₃). No shift of a surface species from a free molecule was checked against measurements, and such a one also has the error of the face's vacuum level. The lines are for this coverage, and include the field of the species in the other cells. In three PBEsol tests outside metals, a quarter of the coverage moved a line by 0.14 to 0.37 eV, or 14 to 27% of the species' change to the vacuum level. A line also depends on its structure: bonds 0.02 Å shorter moved one molecule's Hf 4f by 0.22 eV.", "substrate": {"about": "Its own lines are of a hole on one atom near the clean slab's middle, which is only 5 Å under its outermost atoms, moved by their initial-state shifts to the mean of that element's atoms there.", "doubt": "This polar slab has a field of its own, which tilted the inner levels by about 0.14 eV a bilayer in a PBEsol test of one ending. That lowers the top's lines against the substrate's own by roughly 0.2 eV, which isn't taken out, and can be most of a shift.", "binding_energy_eV": {"Zn 2p3/2": {"r²SCAN": 1026.73, "HSE06": 1026.78, "PBEsol": 1026.69}, "O 1s": {"r²SCAN": 535.95, "HSE06": 535.85, "PBEsol": 536.15}}, "standard_deviation_of_those_atoms'_levels_in_r²SCAN_eV": {"Zn": 0.12, "O": 0.07}, "electronic_permittivity_in_the_slab's_middle_in_r²SCAN": 4.5, "change_of_the_vacuum_level_from_the_clean_face's_in_r²SCAN_eV": -0.21}, "lines": [{"line": "O 1s", "atom": "O1", "which_is": "O in C2H3O2, bonded to C, and to Zn of the surface", "atoms_like_it_with_itself": 2, "bond_lengths_ang": {"C": [1.29], "surface Zn": [2.11]}, "height_over_the_clean_face's_outermost_heavy_atom_ang": 0.4, "binding_energy_eV": {"r²SCAN": 537.21, "HSE06": 537.17, "PBEsol": 537.25}, "shifts": [{"from": "the substrate's own line", "eV": {"r²SCAN": 1.26, "HSE06": 1.32, "PBEsol": 1.1}, "initial-state_part_in_r²SCAN_eV": 0.13, "final-state_part_in_r²SCAN_eV": 1.13}, {"from": "free AcOH's O bonded to C", "eV": {"r²SCAN": -0.98, "HSE06": -1.03, "PBEsol": -1.01}, "initial-state_part_in_r²SCAN_eV": 1.03, "final-state_part_in_r²SCAN_eV": -2.01}], "in_r²SCAN": {"bader_charge_without_and_with_the_hole_e": [-1.28, -0.75], "species'_gain_of_bader_electrons_with_the_hole": 0.22, "range_of_the_like_atoms'_initial-state_shifts_from_this_one_eV": [0.0, 0.12], "correction_for_the_hole's_images_already_included_eV": 3.11}}, {"line": "C 1s", "atom": "C2", "which_is": "C in C2H3O2, bonded to 2 O and C", "atoms_like_it_with_itself": 1, "bond_lengths_ang": {"O": [1.26, 1.29], "C": [1.49]}, "height_over_the_clean_face's_outermost_heavy_atom_ang": 1.1, "doubt": "Its energy was slow to settle, probably as electrons drifted into a level that the hole pulls down. So every functional's value may include some or all of that transfer, and a measured line may be split, or lie higher. ", "binding_energy_eV": {"r²SCAN": 293.9, "HSE06": 294.24, "PBEsol": 293.74}, "shifts": [{"from": "free AcOH's C bonded to 2 O and C", "eV": {"r²SCAN": -1.36, "HSE06": -1.24, "PBEsol": -1.43}, "initial-state_part_in_r²SCAN_eV": 0.71, "final-state_part_in_r²SCAN_eV": -2.07}], "in_r²SCAN": {"bader_charge_without_and_with_the_hole_e": [1.63, 0.45], "species'_gain_of_bader_electrons_with_the_hole": 0.31, "correction_for_the_hole's_images_already_included_eV": 3.15}}, {"line": "C 1s", "atom": "C3", "which_is": "C in C2H3O2, bonded to 3 H and C", "atoms_like_it_with_itself": 1, "bond_lengths_ang": {"H": [1.09, 1.09, 1.09], "C": [1.49]}, "height_over_the_clean_face's_outermost_heavy_atom_ang": 2.6, "binding_energy_eV": {"r²SCAN": 290.6, "HSE06": 290.65, "PBEsol": 290.55}, "shifts": [{"from": "free AcOH's C bonded to 3 H and C", "eV": {"r²SCAN": -0.98, "HSE06": -0.96, "PBEsol": -1.01}, "initial-state_part_in_r²SCAN_eV": 0.23, "final-state_part_in_r²SCAN_eV": -1.21}], "in_r²SCAN": {"bader_charge_without_and_with_the_hole_e": [-0.02, -1.11], "species'_gain_of_bader_electrons_with_the_hole": 0.16, "correction_for_the_hole's_images_already_included_eV": 3.51}}, {"line": "Zn 2p3/2", "atom": "Zn4", "which_is": "surface Zn bonded to 3 O, and to O of the species", "atoms_like_it_with_itself": 2, "bond_lengths_ang": {"O": [1.98, 1.98, 1.99], "species O": [2.11]}, "height_over_the_clean_face's_outermost_heavy_atom_ang": -1.2, "binding_energy_eV": {"r²SCAN": 1026.81, "HSE06": 1026.89, "PBEsol": 1026.74}, "shifts": [{"from": "the substrate's own line", "eV": {"r²SCAN": 0.08, "HSE06": 0.11, "PBEsol": 0.04}, "initial-state_part_in_r²SCAN_eV": -0.31, "final-state_part_in_r²SCAN_eV": 0.39}], "in_r²SCAN": {"bader_charge_without_and_with_the_hole_e": [1.35, 1.94], "correction_for_the_hole's_images_already_included_eV": 2.84}}, {"line": "F 1s", "atom": "F5", "which_is": "surface F bonded to H and Zn", "atoms_like_it_with_itself": 2, "bond_lengths_ang": {"H": [1.15], "Zn": [1.96]}, "height_over_the_clean_face's_outermost_heavy_atom_ang": 0.7, "binding_energy_eV": {"r²SCAN": 690.73, "HSE06": 690.67, "PBEsol": 690.68}, "in_r²SCAN": {"bader_charge_without_and_with_the_hole_e": [-0.77, 0.01], "range_of_the_like_atoms'_initial-state_shifts_from_this_one_eV": [0.0, 0.07], "correction_for_the_hole's_images_already_included_eV": 3.07}}, {"line": "Zn 2p3/2", "atom": "Zn6", "which_is": "surface Zn bonded to 3 O and F", "atoms_like_it_with_itself": 4, "bond_lengths_ang": {"O": [1.96, 1.98, 1.98], "F": [1.96]}, "height_over_the_clean_face's_outermost_heavy_atom_ang": -1.2, "binding_energy_eV": {"r²SCAN": 1027.19, "HSE06": 1027.32, "PBEsol": 1027.09}, "shifts": [{"from": "the substrate's own line", "eV": {"r²SCAN": 0.46, "HSE06": 0.54, "PBEsol": 0.4}, "initial-state_part_in_r²SCAN_eV": 0.07, "final-state_part_in_r²SCAN_eV": 0.39}], "in_r²SCAN": {"bader_charge_without_and_with_the_hole_e": [1.32, 1.91], "range_of_the_like_atoms'_initial-state_shifts_from_this_one_eV": [-0.24, 0.2], "correction_for_the_hole's_images_already_included_eV": 2.81}}], "agreement_of_the_functionals": {"shifts_whose_sign_they_agree_on": 5, "shifts_whose_sign_they_disagree_on": 0, "other_shifts_within_0.1_eV_of_zero_in_one_or_more": 1, "their_mean_span": "0.12 eV, or 14% of the shifts' mean size"}, "clean_face's_top_atoms'_binding_energies_in_r²SCAN_eV": ["F bonded to 3 Zn, 0.0 Å deep: 689.44", "Zn bonded to 3 O and 2 F, 1.1 Å deep: 1027.23", "O bonded to 4 Zn, 2.0 Å deep: 535.78", "O bonded to 4 Zn, 1.7 Å deep: 535.98", "Zn bonded to 3 O and F, 1.3 Å deep: 1027.05"], "structure": {"about": "In Å, with z along the outward normal. The atoms with lines are numbered, and the rest of the species and the slab's nearest atoms follow.", "cell_ang": [[11.174, 0.0, 0.0], [-5.587, 9.677, 0.0], [0.0, 0.0, 24.0]], "atoms": ["O1 0.00 0.00 0.00", "C2 0.60 0.83 0.78", "C3 0.67 0.49 2.23", "Zn4 1.05 -1.01 -1.53", "F5 3.46 4.02 0.30", "Zn6 3.85 3.64 -1.59", "O 1.13 1.89 0.37", "H 1.04 1.33 2.82", "H 1.35 -0.36 2.34", "H -0.31 0.17 2.58", "H 2.44 4.55 0.35", "O 2.00 3.64 -2.26", "O 4.79 1.96 -2.00", "O 4.77 5.34 -2.05", "O 1.87 -2.64 -2.29", "O 2.00 0.54 -2.31", "Zn 1.01 2.09 -1.60", "O -0.80 -1.13 -2.24", "F 2.94 -1.09 -0.33", "Zn -1.77 0.44 -1.37", "F 1.46 5.11 0.25", "Zn 3.80 0.26 -1.63", "Zn 4.78 2.02 -4.06", "F -2.79 -1.31 -0.38", "Zn 4.78 5.28 -4.08", "O -0.87 2.12 -2.14", "O 3.87 3.65 -4.74", "Zn 3.66 -2.79 -1.45", "Zn 1.96 0.46 -4.24", "Zn -0.80 -1.15 -4.17", "Zn 1.96 3.65 -4.22", "Zn 0.98 5.21 -1.67", "Zn -1.82 -2.67 -1.66", "Zn 1.11 -4.32 -1.68"]}, "run_times": ["the ground state of a slab in VASP, in PBEsol and then r²SCAN and then HSE06, with its answer to a field (116 atoms): 1,542 s on 16 vCPUs (Intel Xeon).", "a core hole of a slab in VASP, in PBEsol and then r²SCAN and then HSE06, 6 runs (116 atoms): 1,124 to 1,995 s each on 16 vCPUs (AMD EPYC, Intel Xeon)."]}